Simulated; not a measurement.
{"formula": "Bi2Mo2O9", "space_group": "P2_1/c", "property": "relaxed structure and ground state", "method": {"name": "r²SCAN0", "program": "dft", "in_general": "The crystal is relaxed with density functional theory in a plane-wave PAW code, using r²SCAN0, a hybrid of r²SCAN with a quarter of exact exchange, with spin. DFT starts from a learned potential's guess (PET-MAD or PET-OMat) where that lies near the starting structure, and from the starting structure too where the guess goes far. A few collinear magnetic orders are tried wherever a moment survives, and the relaxation keeps the starting symmetry unless such an order lowers it. All this is at 0 K, for perfectly ordered crystals, without zero-point energy, spin–orbit coupling, a Hubbard U or long-range dispersion forces. Here r²SCAN relaxes each crystal first and searches its magnetic orders. r²SCAN0 then relaxes it again on a coarser k-mesh, and its energy is corrected to the usual mesh by the change that r²SCAN shows between the two. In HSE06, where we tested it, that leaves an error of about 2 meV per atom in an insulator, and up to 20 in a metal. Where both functionals give a crystal no moments and a gap of over 0.15 eV, and r²SCAN shows that the coarser mesh displaces its structure, that is corrected in the same way.", "caveats": ["Here k is in the reciprocal axes of the conventional cell. r²SCAN0 is meant for wide gaps. In our tests, those that it put under 5 eV were 0.8 eV too wide on average.", "Spin–orbit coupling, which is left out, may narrow this gap. In our tests on 266 insulators with bismuth, pooled over methods from PBE and r²SCAN to hybrids and G₀W₀, it took 0.45 eV off the gap in the median, and up to 1.7."]}, "values": {"volume_Å3_per_atom": 14.69, "density_g_per_cm3": 6.56, "formation_energy_eV_per_atom": -1.757, "band_gap_eV": 4.89, "least_direct_gap_eV": 4.94, "magnetic_order": "none"}, "structure": {"cell": {"a": 11.847, "b": 10.783, "c": 16.809, "beta": 134.66}, "sites": [["Bi", "4e", 0.0049, 0.1238, 0.2435], ["Bi", "4e", 0.3406, 0.6199, 0.2528], ["Bi", "4e", 0.3438, 0.6231, 0.6052], ["Bi", "4e", 0.3607, 0.1193, 0.6002], ["Mo", "4e", 0.0036, 0.6272, 0.9208], ["Mo", "4e", 0.0097, 0.6268, 0.59], ["Mo", "4e", 0.3274, 0.622, 0.9174], ["Mo", "4e", 0.338, 0.1334, 0.9224], ["O", "4e", 0.0794, 0.2445, 0.6785], ["O", "4e", 0.0794, 0.5093, 0.8985], ["O", "4e", 0.088, 0.0063, 0.9051], ["O", "4e", 0.099, 0.7394, 0.6955], ["O", "4e", 0.1331, 0.2032, 0.0341], ["O", "4e", 0.149, 0.0577, 0.5994], ["O", "4e", 0.1605, 0.5642, 0.6031], ["O", "4e", 0.1684, 0.6867, 0.0574], ["O", "4e", 0.2082, 0.511, 0.8112], ["O", "4e", 0.2156, 0.2546, 0.8975], ["O", "4e", 0.2177, 0.7415, 0.9074], ["O", "4e", 0.2274, 0.0137, 0.8253], ["O", "4e", 0.4284, 0.5463, 0.0436], ["O", "4e", 0.4416, 0.0708, 0.0576], ["O", "4e", 0.4536, 0.6885, 0.9065], ["O", "4e", 0.4599, 0.1856, 0.9076], ["O", "4e", 0.464, 0.7353, 0.7532], ["O", "4e", 0.4737, 0.0079, 0.7472]], "relaxed_in": "r²SCAN0", "starting_structure": "a measured one from the Crystallography Open Database", "before_relaxation": {"space_group": "P2_1/c", "cell": {"a": 11.899, "b": 10.813, "c": 16.86, "beta": 134.76}, "sites": [["Bi", "4e", 0.0027, 0.1232, 0.2441], ["Bi", "4e", 0.3408, 0.6228, 0.253], ["Bi", "4e", 0.345, 0.6229, 0.6033], ["Bi", "4e", 0.3566, 0.1209, 0.6002], ["Mo", "4e", 0.0053, 0.625, 0.9216], ["Mo", "4e", 0.0079, 0.6272, 0.5893], ["Mo", "4e", 0.3301, 0.623, 0.9173], ["Mo", "4e", 0.3365, 0.1321, 0.9209], ["O", "4e", 0.075, 0.241, 0.674], ["O", "4e", 0.079, 0.505, 0.899], ["O", "4e", 0.091, 0.006, 0.907], ["O", "4e", 0.098, 0.74, 0.694], ["O", "4e", 0.137, 0.2, 0.038], ["O", "4e", 0.143, 0.056, 0.595], ["O", "4e", 0.158, 0.563, 0.605], ["O", "4e", 0.168, 0.687, 0.056], ["O", "4e", 0.211, 0.512, 0.808], ["O", "4e", 0.214, 0.249, 0.899], ["O", "4e", 0.22, 0.743, 0.909], ["O", "4e", 0.227, 0.011, 0.823], ["O", "4e", 0.432, 0.546, 0.044], ["O", "4e", 0.436, 0.066, 0.053], ["O", "4e", 0.449, 0.692, 0.903], ["O", "4e", 0.453, 0.187, 0.903], ["O", "4e", 0.467, 0.739, 0.752], ["O", "4e", 0.472, 0.007, 0.745]]}}, "measured": ["The calculation began from the structure of COD 1529758 (Chen and Sleight, Journal of Solid State Chemistry, 1986)."], "notes_on_the_results": {"notes": ["Relaxed Bi₂Mo₂O₉: space group P2_1/c, 104 atoms in the primitive cell, 14.69 Å³ per atom, 6.56 g/cm³", "Neighbours: Bi1 has 8 O at 2.31 to 2.58 Å [BiO₈ square antiprism]. Bi2 has 8 O at 2.14 to 2.81 Å. Bi3 has 8 O (3 at 2.17 to 2.24 and 5 at 2.57 to 2.90 Å). Bi4 has 8 O at 2.17 to 2.94 Å. Mo1, Mo2, Mo3 and Mo4 have 4 O at 1.71 to 1.79 Å [MoO₄ tetrahedron, angles 105 to 117°]. O1, O7, O9 and O13 have 1 Mo at 1.74 to 1.77 Å and 1 Bi at 2.24 to 2.41 Å (Mo–O–Bi 134 to 141°). O2, O3, O10, O11, O14 and O15 have 1 Mo at 1.74 to 1.79 Å and 2 Bi (1 at 2.35 to 2.53 and 1 at 2.77 to 2.94 Å). O4, O6, O8 and O12 have 1 Mo at 1.74 to 1.79 Å and 2 Bi at 2.46 to 2.77 Å. O5 and O16 have 1 Mo at 1.71 to 1.72 Å and 1 Bi at 2.57 to 2.82 Å (Mo–O–Bi 131 to 146°). O17 and O18 have 3 Bi at 2.14 to 2.20 Å. The shortest Bi–Bi distance is 3.52 Å, Bi–Mo 3.76 Å and Mo–Mo 3.85 Å.", "Formation energy: −1.757 eV per atom, from rhombohedral Bi (space group R-3m), bcc Mo (space group Im-3m) and O₂ molecules.", "Magnetism: no moments.", "r²SCAN had relaxed the crystal to 14.84 Å³ per atom.", "Band gap (r²SCAN0): 4.89 eV, indirect, from the zone-boundary point k = (0, 0, 0.5) to a point near k = (0.5, 0, −0.33). The least direct gap is 4.94 eV, at a point near k = (0.15, 0, 0.11). Spin–orbit coupling, which is left out, may narrow this gap. In our tests on 266 insulators with bismuth, pooled over methods from PBE and r²SCAN to hybrids and G₀W₀, it took 0.45 eV off the gap in the median, and up to 1.7. On this structure r²SCAN's gap is 3.17 eV, and its least direct gap is 3.21 eV. Here k is in the reciprocal axes of the conventional cell. r²SCAN0 is meant for wide gaps. In our tests, those that it put under 5 eV were 0.8 eV too wide on average."]}, "run_times": {"this_calculation": ["The learned potential PET-MAD, first guess at the structure, which DFT may not use (104 atoms): 50 s on 4 vCPUs (AMD EPYC).", "r²SCAN single point, 3 runs (104 atoms): from 40 s (8 k-points, spin-polarised) to 68 s (36 k-points) on 16 vCPUs (AMD EPYC), summing to 2.8 min.", "r²SCAN single point (104 atoms, 2 k-points): 26 s on 4 vCPUs (AMD EPYC).", "r²SCAN relaxation (104 atoms, 8 k-points, 7 steps): 48 s on 16 vCPUs (AMD EPYC).", "r²SCAN0 relaxation (104 atoms, 2 k-points, 8 steps): 3.0 min on 32 vCPUs (Intel Xeon).", "r²SCAN single point with band energies, 4 runs (104 atoms, 8 k-points): from 47 s (bands at 6 k-points) to 99 s (bands at 50 k-points) on 16 vCPUs, summing to 5.5 min.", "r²SCAN0 single point with band energies (104 atoms, 2 k-points, bands at 3 k-points): 2.4 min on 32 vCPUs (Intel Xeon).", "Together these used 5.4 vCPU-hours."]}}